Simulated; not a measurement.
{"formula": "BaNiAl4", "space_group": "Cmcm", "property": "plasma frequency and Fermi velocity", "method": {"name": "r²SCAN", "program": "The DFT code and BoltzTraP2 26.3.1", "known_error": "In our tests on 28 metals, its plasma frequencies missed the measured ones by 13% in the median and were mostly too high, most of all in the magnets Fe and FeSn, at 1.7 and 2.6 times the measured."}, "notes": ["BoltzTraP2 interpolated the bands from 436 irreducible k-points. The sums over the Fermi surface are at 300 K, without spin–orbit coupling. The plasma frequency is Drude's, unscreened. All electrons are taken to have one mean free path λ, which isn't calculated. Correlations that make electrons heavier are left out."], "values": {"plasma_frequency_eV": 4.3, "rms_fermi_velocity_1e5_m_per_s": 6.32, "resistivity_times_mean_free_path_1e-16_ohm_m2": 18.0, "lowest_plasma_frequency_eV": 2.86, "highest_plasma_frequency_eV": 5.62, "resistivity_times_mean_free_path_along_best_axis_1e-16_ohm_m2": 10.8, "resistivity_times_mean_free_path_along_worst_axis_1e-16_ohm_m2": 34.1}, "structure": {"cell": {"a": 4.197, "b": 16.809, "c": 6.861}, "sites": [["Ba", "4c", 0, 0.3847, 0.25], ["Ni", "4c", 0, 0.7238, 0.25], ["Al", "4a", 0, 0, 0], ["Al", "4c", 0, 0.5847, 0.25], ["Al", "8f", 0, 0.1991, 0.0596]], "relaxed_in": "r²SCAN", "starting_structure": "a guess, made by putting other elements into a known structure and scaling its cell"}, "ground_state": {"method": "r²SCAN", "program": "dft", "energy_above_hull_meV_per_atom": 177, "magnetic_order": "none"}, "notes_on_the_results": {"notes": ["The plasma frequency is 5.62 eV along a, 3.96 along c and 2.86 along b, with a root mean square of 4.30. On their own k-mesh, these sums have 0.36 states per eV and atom at the Fermi level.", "The resistivity times λ is 10.8 × 10⁻¹⁶ Ω m² along a, 22.4 along c and 34.1 along b, with a harmonic mean of 18.0.", "The remaining notes are on the crystal's structure and ground state.", "Another structure of this formula, one from Alexandria in space group Pmma, lies 154 meV per atom below the crystal."]}, "run_times": {"this_property": ["r²SCAN single point with band energies, 5 runs (12 atoms, 200 k-points): from 6 s (bands at 80 k-points) to 17 s (bands at 436 k-points) on 16 vCPUs, summing to 68 s.", "BoltzTraP2, band interpolation and Boltzmann transport, 3 runs (12 atoms, 7 bands): from 6 s (80 irreducible k-points) to 7 s (186 irreducible k-points) on 4 vCPUs (AMD EPYC), summing to 19 s.", "Together these used 19 vCPU-minutes."]}}